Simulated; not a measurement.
{"formula": "Sc2ZrSnN", "space_group": "P4/mmm", "property": "Bader charges", "method": {"name": "r²SCAN, with Bader's analysis of the density", "program": "our DFT code", "known_error": "In our tests on over 100 crystals, our DFT code's and VASP's mean charges of an element differed by 0.01 e in the median, and by about 0.3 e at most, in perchlorates, where our DFT code's match a calculation with all the electrons."}, "notes": ["A Bader charge is not an oxidation state: in a salt it's usually smaller, and in an alloy it also counts how the atoms share the space.", "Our own script averages the atoms' charges, and gives any maximum of the density on a bond between two like atoms of a non-metal or metalloid to those atoms.", "Electrons between the atoms, as in an electride, count as an atom's unless the density has a maximum there.", "The values leave out spin–orbit coupling."], "values": {"mean_charges_e": {"Sc": 1.45, "Zr": 1.26, "Sn": -2.1, "N": -2.06}, "mean_basin_volumes_Å3": {"Sc": 11.6, "Zr": 16.5, "Sn": 35.6, "N": 13.7}}, "structure": {"cell": {"a": 4.419, "c": 4.556}, "sites": [["Sc", "2e", 0, 0.5, 0.5], ["Zr", "1a", 0, 0, 0], ["Sn", "1c", 0.5, 0.5, 0], ["N", "1b", 0, 0, 0.5]], "relaxed_in": "r²SCAN", "starting_structure": "a calculated one from the Alexandria database"}, "ground_state": {"method": "r²SCAN", "program": "our DFT code", "energy_above_hull_meV_per_atom": 92, "magnetic_order": "none"}, "run_times": {"this_property": ["Our DFT code, r²SCAN single point with Bader charges (5 atoms, 972 k-points): 13 s on 4 vCPUs (Intel Xeon)."]}}